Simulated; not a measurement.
{"formula": "Rb3PdF5", "space_group": "P4/mbm", "property": "Seebeck coefficient against doping and temperature", "of": {"carriers": "electrons"}, "method": {"name": "Boltzmann equation at a constant relaxation time, on HSE06's bands with spin–orbit coupling, as our own script fitted them to its levels and r²SCAN's", "program": "The DFT code and BoltzTraP2 26.3.1", "known_error": "In our only tests with gaps over 1 eV in r²SCAN, on three oxides and TiCoSb, whose gaps reach 2.2 eV, it fell short of all 14 measured coefficients, typically by a third."}, "notes": ["BoltzTraP2 interpolated the bands from 20 k-points that symmetry leaves distinct, and misses further points near the edges by about 1 meV.", "Each mass is that of one parabolic band with as many electrons and the same conductivity or Seebeck coefficient.", "The values without an axis are for grains of all orientations side by side.", "While one sign of carrier conducts, the coefficient depends on how the relaxation time changes with energy, and not on its length. The second set of values has scattering in proportion to the density of states, which in doped crystals missed measurements by more, nearly always falling short, and sometimes had the wrong sign.", "The highest power factor is sought among the dopings of 10¹⁷ to 10²¹ per cm³ that give the coefficient the carriers' own sign, and leave the Fermi level within 0.5 eV of the gap.", "Doping only moves the Fermi level in the static crystal's bands, which is crude at 10²¹ per cm³. Phonon drag and polarons are left out, and whether the crystal can be so doped or so heated isn't calculated.", "The remaining notes are on the crystal's structure and ground state.", "In our tests on compounds of Rh, Ir, Pd, Pt or Au with oxygen or a halogen, the gap in r²SCAN was typically 30 to 50% narrower than HSE06's, which may itself be too wide."], "caution": "Some of these results are doubtful; see the notes after them.", "values": {"net_doping_per_cm3": [1e+18, 1e+19, 1e+20, 1e+21], "seebeck_coefficient_microvolt_per_K": {"300 K": [-796, -598, -399, -194], "600 K": [-801, -603, -404, -198], "900 K": [-803, -604, -405, -200]}, "seebeck_coefficient_with_scattering_by_density_of_states_microvolt_per_K": {"300 K": [-792, -593, -394, -190], "600 K": [-801, -602, -403, -198], "900 K": [-803, -605, -406, -200]}, "seebeck_coefficient_by_axis_microvolt_per_K": {"a": {"300 K": [-773, -574, -375, -170], "600 K": [-789, -590, -391, -186], "900 K": [-794, -596, -396, -191]}, "c": {"300 K": [-803, -604, -405, -200], "600 K": [-804, -606, -407, -201], "900 K": [-805, -606, -407, -201]}}, "conductivity_over_relaxation_time_1e18_per_ohm_m_s": {"300 K": [0.00049, 0.0049, 0.049, 0.45], "600 K": [0.00025, 0.0025, 0.025, 0.23], "900 K": [0.00017, 0.0017, 0.017, 0.15]}, "conductivity_over_relaxation_time_by_axis_1e18_per_ohm_m_s": {"a": {"300 K": [0.00016, 0.0016, 0.016, 0.14], "600 K": [7.2e-05, 0.00072, 0.0071, 0.064], "900 K": [4.6e-05, 0.00046, 0.0045, 0.041]}, "c": {"300 K": [0.0012, 0.012, 0.11, 1.1], "600 K": [0.00061, 0.0061, 0.061, 0.56], "900 K": [0.00041, 0.0041, 0.041, 0.38]}}, "fermi_level_above_the_conduction_band_bottom_eV": {"300 K": [-0.22, -0.16, -0.1, -0.04], "600 K": [-0.46, -0.34, -0.22, -0.09], "900 K": [-0.7, -0.52, -0.34, -0.15]}, "conductivity_mass_in_electron_masses": {"300 K": [57, 57, 58, 63], "600 K": [110, 110, 110, 120], "900 K": [170, 170, 170, 180]}, "seebeck_mass_in_electron_masses": {"300 K": [10, 10, 10, 9.1], "600 K": [5.4, 5.4, 5.4, 4.7], "900 K": [3.7, 3.6, 3.6, 3.2]}, "highest_power_factor_over_relaxation_time_1e10_W_per_m_K2_s": {"300 K": 1.7, "600 K": 0.9, "900 K": 0.61}, "doping_at_that_power_factor_per_cm3": {"300 K": 9e+20, "600 K": 9e+20, "900 K": 9e+20}, "seebeck_coefficient_at_that_power_factor_microvolt_per_K": {"300 K": -208, "600 K": -209, "900 K": -207}, "gap_of_these_bands_eV": 4.6}, "structure": {"cell": {"a": 7.404, "c": 6.423}, "sites": [["Rb", "2a", 0, 0, 0], ["Rb", "4h", 0.1724, 0.6724, 0.5], ["Pd", "2d", 0, 0.5, 0], ["F", "2b", 0, 0, 0.5], ["F", "8k", 0.3652, 0.8652, 0.2119]], "relaxed_in": "r²SCAN", "starting_structure": "a calculated one from the Materials Project"}, "ground_state": {"method": "r²SCAN", "program": "dft", "energy_above_hull_meV_per_atom": 8, "magnetic_order": "none"}, "notes_on_the_results": {"notes": ["The electrons are so heavy that they may hop rather than move in bands, which the calculation assumes.", "The bands are r²SCAN's, corrected by a fit to HSE06's own levels at 20 k-points. Near the edges the fit misses a point that is left out of it by about 2 meV, on average.", "The bands have a gap of 4.60 eV, against a gap of 2.68 eV in r²SCAN with spin–orbit coupling.", "Within 0.3 eV of their bottom, the conduction bands have minima at R (one valley, shared by 2 bands). Valleys with a barrier of under 15 meV between them count as one."]}, "run_times": {"this_property": ["r²SCAN+SOC single point with band energies, 4 runs (18 atoms, 36 k-points): from 11 s (bands at 6 k-points) to 25 s (bands at 32 k-points) on 16 vCPUs (AMD EPYC), summing to 70 s.", "Gaussian-process model of a hybrid's correction to the bands, 3 runs: 1 s each on 4 vCPUs (AMD EPYC), summing to 3 s.", "HSE06+SOC single point with band energies, 2 runs (18 atoms, 3×3×3 k-mesh, bands at 7 k-points, light settings): 79 to 87 s each on 32 vCPUs (AMD EPYC).", "BoltzTraP2, band interpolation and Boltzmann transport (18 atoms, 16 bands, 20 irreducible k-points): 5 s on 4 vCPUs (AMD EPYC).", "BoltzTraP2, band interpolation and search for valleys (18 atoms, 16 bands, 20 irreducible k-points): 2 s on 4 vCPUs (AMD EPYC).", "Together these used 1.8 vCPU-hours."]}}